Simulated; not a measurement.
{"formula": "C8H12O4", "space_group": "P-1", "property": "effective masses", "method": {"name": "r²SCAN+rVV10 without spin–orbit coupling or phonons, as the bare bands' conductivity masses, averaged over each edge's carriers at 300 K", "program": "The DFT code and BoltzTraP2 26.3.1"}, "notes": ["A carrier's mass is the harmonic mean over directions.", "The distance to the next band is the least at one k-point, among the states within 0.1 eV of the edge.", "Values are capped at 50 mₑ. A heavier mass is only rough, and the interpolation's noise can make it far too light.", "Coordinates of k are in the reciprocal axes of the conventional cell.", "The remaining notes are on the crystal's structure and ground state.", "In a crystal of molecules, the gap in r²SCAN+rVV10 was typically 35 to 45% narrower than by G₀W₀ in our tests."], "structure": {"cell": {"a": 5.811, "b": 7.289, "c": 9.81, "alpha": 83.95, "beta": 77.49, "gamma": 73.97}, "sites": [["C", "2i", 0.0841, 0.3719, 0.2115], ["C", "2i", 0.1063, 0.6605, 0.8589], ["C", "2i", 0.1829, 0.8787, 0.2153], ["C", "2i", 0.1959, 0.0572, 0.1182], ["C", "2i", 0.29, 0.1882, 0.1955], ["C", "2i", 0.3475, 0.0727, 0.33], ["C", "2i", 0.387, 0.8654, 0.2957], ["C", "2i", 0.391, 0.722, 0.4188], ["H", "2i", -0.0001, 0.5934, 0.6801], ["H", "2i", 0.141, 0.4968, 0.1599], ["H", "2i", 0.1597, 0.1244, 0.7347], ["H", "2i", 0.1938, 0.1081, 0.4179], ["H", "2i", 0.2226, 0.7515, 0.1549], ["H", "2i", 0.2309, 0.768, 0.5011], ["H", "2i", 0.3069, 0.0205, 0.0158], ["H", "2i", 0.3541, 0.3159, 0.8281], ["H", "2i", 0.3951, 0.5822, 0.386], ["H", "2i", 0.4547, 0.2181, 0.1311], ["H", "2i", 0.5082, 0.0938, 0.3599], ["H", "2i", 0.4452, 0.2924, 0.5393], ["O", "2i", 0.0418, 0.8349, 0.9074], ["O", "2i", 0.0403, 0.0964, 0.6885], ["O", "2i", 0.2975, 0.5478, 0.876], ["O", "2i", 0.3847, 0.1828, 0.8031]], "relaxed_in": "r²SCAN+rVV10", "starting_structure": "a measured one from the Crystallography Open Database"}, "values": {"electron_mass_mₑ": 7.9, "electron_masses_by_direction_mₑ": {"at 23° from a": 4.2, "at 15° from [10−1]": 8.7, "at 16° from the normal to the ac plane": 37}, "electron_density_of_states_mass_mₑ": 7.5, "effective_density_of_conduction_states_at_300_K_per_cm3": 5.2e+20, "conduction_bottom_at": "zone-boundary point k = (0.5, 0.5, 0)", "distance_to_the_next_conduction_band_eV": 0.01, "hole_mass_mₑ": 13, "hole_masses_by_direction_mₑ": {"at 10° from a": 6.7, "at 3° from c": 14, "normal to the ac plane": "over 50"}, "hole_density_of_states_mass_mₑ": 13, "effective_density_of_valence_states_at_300_K_per_cm3": 1.1e+21, "valence_top_at": "near k = (0.58, 0.41, 0.25)", "distance_to_the_next_valence_band_eV": 0.08}, "ground_state": {"method": "r²SCAN+rVV10", "program": "dft", "energy_above_hull_meV_per_atom": 156, "magnetic_order": "none"}, "notes_on_the_results": {"notes": ["The valence band comes within 0.02 eV of its top at the zone-boundary point k = (0.5, 0.5, 0) too.", "Holes, whose edge lies at a point near k = (0.58, 0.41, 0.25): 6.72 mₑ at 10° from a, 13.7 at 3° from c and 150 normal to the ac plane, with a harmonic mean of 13.1. Their band comes within 0.02 eV of that edge at the zone-boundary point k = (0.5, 0.5, 0), where the gap counts as direct. Their density-of-states mass, with all bands and valleys, is 12.8 mₑ. At the edge's own wavevector, the next band lies 0.19 eV lower. Among the states within 0.1 eV of the edge, that vertical distance falls to about 0.08 eV.", "The remaining notes are on the crystal's structure and ground state.", "Its volume ends 7% smaller than in the measured structure from which it began. The calculation leaves out thermal and zero-point expansion."], "on_the_method": {"known_error": "We have no test on crystals of molecules or on bands as narrow as its electrons' and holes', whose masses depend strongly on the functional, and whose real carriers often hop as small polarons."}}, "run_times": {"this_property": ["r²SCAN+rVV10 single point with band energies, 5 runs (48 atoms, 24 k-points): from 9 s (bands at 1 k-point) to 34 s (bands at 320 k-points) on 16 vCPUs (Intel Xeon), summing to 1.9 min.", "BoltzTraP2, band interpolation and Boltzmann transport (48 atoms, 6 bands, 332 irreducible k-points): 4 s on 4 vCPUs (AMD EPYC).", "Together these used 31 vCPU-minutes."]}}